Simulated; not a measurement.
{"material": "amorphous Al₆₃Zr₂₇Hf₁₀ oxide", "family": "amorphous high-κ oxides", "design": {"base": "Al", "second": "Zr", "second_percent": 27, "third": "Hf", "third_percent": 10, "fourth": null, "fourth_percent": 0, "nitrogen": 0}, "nominal_atomic_percent": {"Al": 23.46, "Hf": 3.72, "O": 62.76, "Zr": 10.06}, "method": "One cell of this glass, which learned potentials quenched from the melt and DFT then relaxed. One cell's values scatter about the glass's. Springs kept the hot anions from pairing. So fast a quench leaves more disorder than a real glass has, and the composition may really crystallise or unmix. VASP then calculated the cells in r²SCAN+rVV10 at one k-point, without spin. A learned potential proposes how the ions follow a strain or a field, and directions in which it slides are pinned. That can leave one cell's modulus a fifth too high. The moduli are Voigt's averages, an upper bound. Neighbours are counted within 1.32 times the cation's usual distance to its three nearest anions, and their means are over the cations. The mean bond length averages each kind of bond's median. The formation energy is from the elements' crystals and molecules, with no correction. The electrons' responses are plain r²SCAN's. The spectrum is of independent electrons on a finer mesh, with the empty bands raised by HSE06's shift. Tauc's line is fitted where α is 30,000 to 200,000 per cm, and no gap is given where it ends well below the cells' lowest transitions. The index is at 633 nm, from ε∞ in a finite field, with that spectrum's dispersion.", "check_against_measurements": {"summary": "Against measurements on dense films and bulk glasses of oxides and oxynitrides, this method's mean error, and its root-mean-square error in a change, were: density 1% low and 5% (45 cases); Young's modulus 18% low and 21% (29 cases); index 1% high and 3% (34 cases); dielectric constant κ 3% low and 37% (76 cases); Tauc gap 13% low and 23% (31 cases, and 1 with no value). Over amorphous materials of all sorts, they were 1% high and 2% for 50 bond lengths, and 1% high and 13% for 53 coordination numbers. No formation energy or thermal conductivity was compared.", "properties": {"density": {"bar": "met", "least_change_taken_as_resolved": "12%"}, "Young's modulus": {"bar": "missed, with an error in a change of 21% (23% among films), against a bar of 11% and 64% for predicting no change", "least_change_taken_as_resolved": "26%"}, "refractive index": {"bar": "missed, with an error in a change of 4.1% among films, against a bar of 3.5% and 19% for predicting no change", "least_change_taken_as_resolved": "7%"}, "dielectric constant κ": {"bar": "missed, with an error in a change of 37% (45% among films), against a bar of 15% and 90% for predicting no change", "least_change_taken_as_resolved": "57%"}, "Tauc gap": {"bar": "missed, with an error in a change of 23%, against a bar of 9% and 39% for predicting no change", "least_change_taken_as_resolved": "26%"}, "mean bond length": {"bar": "missed, with an error in a change of 2.7% among films, against a bar of 2% and 22% for predicting no change", "least_change_taken_as_resolved": "4%"}, "mean coordination number": {"bar": "missed, with an error in a change of 13% (15% among films), against a bar of 10% and 69% for predicting no change", "least_change_taken_as_resolved": "17%"}}}, "atoms_in_the_cell": {"Al": 24, "Hf": 4, "O": 64, "Zr": 10}, "density_g_per_cm3": 4.781, "youngs_modulus_gpa": 157.476, "mean_coordination": 5.289, "mean_bond_length_angstrom": 1.943, "formation_energy_ev_per_atom": -3.407, "static_dielectric_constant": 13.138, "refractive_index": 1.903, "tauc_gap_ev": 5.434, "bulk_modulus_gpa": 130.333, "shear_modulus_gpa": 60.632, "electronic_dielectric_constant": 3.534, "hse06_gap_between_levels_at_gamma_ev": 5.506, "failures": [], "structure_from_the_learned_potential": {"cubic_cell_side_angstrom": 10.471, "positions_angstrom": {"Al": [[3.501, 4.454, 5.495], [7.9, 4.116, 8.205], [8.921, 5.46, 3.709], [7.753, 7.486, 10.15], [4.8, 4.368, 8.301], [5.058, 7.371, 0.666], [0.47, 7.3, 1.894], [9.726, 2.268, 10.362], [0.032, 6.54, 9.372], [2.643, 6.597, 7.441], [1.26, 6.728, 4.778], [3.853, 3.945, 2.34], [4.432, 8.673, 5.96], [4.92, 1.017, 0.925], [7.254, 7.781, 2.55], [2.546, 2.073, 4.622], [5.773, 2.531, 6.149], [9.682, 6.551, 6.604], [4.479, 0.196, 4.057], [7.838, 10.24, 0.314], [2.591, 5.706, 10.35], [6.212, 4.131, 3.915], [7.018, 1.521, 3.059], [9.07, 9.956, 3.076]], "Hf": [[2.68, 2.647, 10.391], [1.646, 9.584, 3.338], [6.381, 6.224, 6.194], [3.898, 7.022, 3.305]], "O": [[6.377, 6.43, 0.069], [7.422, 2.788, 7.063], [1.696, 10.024, 8.602], [1.202, 5.814, 6.663], [7.407, 5.267, 4.7], [1.813, 7.385, 3.072], [1.069, 5.058, 9.351], [7.582, 8.938, 9.205], [6.483, 2.439, 4.509], [5.308, 4.288, 5.55], [5.489, 0.625, 2.6], [5.846, 8.177, 7.119], [3.557, 8.987, 4.17], [3.806, 5.333, 7.146], [10.442, 7.618, 7.908], [2.314, 3.214, 6.158], [8.997, 0.755, 9.787], [9.235, 3.668, 3.615], [5.049, 7.111, 5.009], [1.861, 2.483, 8.566], [4.294, 2.647, 1.252], [0.059, 0.376, 3.67], [2.322, 4.349, 1.384], [4.642, 8.713, 10.09], [3.546, 6.649, 1.135], [3.579, 0.826, 10.148], [2.828, 8.097, 6.611], [10.038, 6.163, 4.872], [0.85, 2.222, 0.698], [1.04, 2.723, 3.8], [0.956, 7.345, 0.213], [2.866, 0.781, 3.435], [5.684, 9.775, 5.081], [4.246, 1.477, 5.494], [10.252, 8.812, 2.356], [7.885, 6.149, 2.394], [9.256, 5.057, 7.436], [8.105, 7.386, 6.31], [9.522, 3.019, 8.781], [4.755, 2.679, 7.708], [3.494, 3.413, 3.929], [2.824, 7.024, 9.115], [8.203, 0.605, 1.904], [4.208, 10.09, 7.412], [5.518, 7.888, 2.302], [9.218, 3.546, 0.98], [8.913, 6.222, 10.012], [6.962, 0.303, 7.285], [10.103, 2.374, 6.505], [7.098, 3.672, 9.738], [2.298, 9.481, 1.433], [5.03, 5.158, 2.861], [2.774, 5.809, 4.605], [7.995, 8.683, 3.841], [6.817, 3.281, 2.303], [3.728, 4.401, 9.715], [8.159, 0.655, 4.373], [9.427, 10.16, 6.664], [6.385, 5.164, 7.901], [0.798, 8.452, 5.078], [6.249, 0.469, 10.359], [7.863, 8.585, 1.095], [1.785, 0.583, 5.973], [10.394, 5.688, 2.381]], "Zr": [[7.513, 9.346, 5.79], [0.692, 3.894, 7.538], [9.756, 2.001, 4.617], [0.891, 9.379, 6.848], [2.56, 8.96, 10.072], [8.692, 1.29, 7.74], [0.421, 3.751, 2.182], [3.119, 1.299, 7.36], [7.451, 4.602, 0.907], [5.767, 9.709, 8.629]]}}, "structure_relaxed_by_dft": {"cubic_cell_side_angstrom": 10.463, "positions_angstrom": {"Al": [[3.505, 4.448, 5.485], [7.903, 4.116, 8.209], [8.914, 5.463, 3.707], [7.742, 7.476, 10.126], [4.805, 4.362, 8.295], [5.042, 7.367, 0.663], [0.473, 7.303, 1.888], [9.706, 2.277, 10.373], [0.034, 6.543, 9.363], [2.64, 6.59, 7.431], [1.26, 6.72, 4.777], [3.854, 3.936, 2.34], [4.429, 8.657, 5.957], [4.914, 1.009, 0.919], [7.252, 7.77, 2.542], [2.541, 2.065, 4.625], [5.784, 2.509, 6.155], [9.665, 6.549, 6.599], [4.478, 0.193, 4.055], [7.834, 10.229, 0.311], [2.595, 5.695, 10.336], [6.211, 4.119, 3.92], [7.013, 1.515, 3.058], [9.067, 9.95, 3.078]], "Hf": [[2.671, 2.647, 10.388], [1.64, 9.587, 3.335], [6.366, 6.22, 6.198], [3.892, 7.023, 3.303]], "O": [[6.364, 6.424, 0.069], [7.429, 2.795, 7.058], [1.684, 10.029, 8.582], [1.203, 5.805, 6.653], [7.399, 5.275, 4.693], [1.812, 7.387, 3.068], [1.076, 5.062, 9.351], [7.573, 8.932, 9.182], [6.487, 2.427, 4.515], [5.311, 4.276, 5.553], [5.485, 0.618, 2.594], [5.838, 8.161, 7.114], [3.552, 8.982, 4.17], [3.815, 5.334, 7.138], [10.436, 7.611, 7.894], [2.322, 3.215, 6.162], [8.987, 0.761, 9.789], [9.225, 3.674, 3.62], [5.037, 7.098, 5.006], [1.866, 2.48, 8.563], [4.29, 2.634, 1.252], [0.058, 0.383, 3.67], [2.329, 4.338, 1.383], [4.633, 8.711, 10.085], [3.534, 6.638, 1.133], [3.579, 0.827, 10.122], [2.816, 8.081, 6.589], [10.022, 6.176, 4.868], [0.84, 2.23, 0.703], [1.034, 2.722, 3.817], [0.949, 7.361, 0.204], [2.868, 0.782, 3.432], [5.679, 9.763, 5.075], [4.245, 1.467, 5.495], [10.245, 8.813, 2.352], [7.889, 6.142, 2.383], [9.253, 5.051, 7.429], [8.097, 7.385, 6.312], [9.513, 3.023, 8.787], [4.76, 2.673, 7.705], [3.499, 3.403, 3.93], [2.826, 7.02, 9.105], [8.197, 0.602, 1.903], [4.192, 10.06, 7.401], [5.516, 7.876, 2.298], [9.209, 3.567, 0.989], [8.905, 6.214, 9.992], [6.935, 0.327, 7.268], [10.112, 2.364, 6.513], [7.099, 3.654, 9.738], [2.308, 9.471, 1.432], [5.035, 5.148, 2.855], [2.773, 5.799, 4.591], [7.998, 8.666, 3.833], [6.814, 3.269, 2.311], [3.73, 4.393, 9.702], [8.151, 0.639, 4.37], [9.411, 10.157, 6.661], [6.387, 5.159, 7.905], [0.794, 8.449, 5.063], [6.245, 0.468, 10.35], [7.851, 8.575, 1.085], [1.787, 0.59, 5.954], [10.397, 5.694, 2.383]], "Zr": [[7.512, 9.344, 5.778], [0.694, 3.888, 7.534], [9.74, 2.003, 4.624], [0.885, 9.379, 6.834], [2.552, 8.961, 10.056], [8.68, 1.292, 7.745], [0.419, 3.756, 2.192], [3.122, 1.3, 7.358], [7.418, 4.603, 0.911], [5.757, 9.709, 8.615]]}}, "run_times": ["melt and quench on the learned potential PET-MAD-S 1.6, 6 runs (102 atoms): 4,970 to 5,085 s each on 4 vCPUs (AMD EPYC).", "r²SCAN+rVV10 relaxation in VASP, 6 runs (102 atoms): 208 to 537 s each on 16 vCPUs (AMD EPYC, Intel Xeon).", "r²SCAN response to a field in VASP, 4 runs (102 atoms): 674 to 1,593 s each on 16 vCPUs (AMD EPYC, Intel Xeon).", "r²SCAN+rVV10 force constants in VASP, 4 runs (102 atoms): 389 to 716 s each on 16 vCPUs (AMD EPYC, Intel Xeon).", "r²SCAN+rVV10 elastic constants in VASP, 6 runs (102 atoms): 597 to 833 s each on 16 vCPUs (AMD EPYC, Intel Xeon).", "HSE06 levels in VASP, 4 runs (102 atoms): 130 to 137 s each on 16 vCPUs (Intel Xeon).", "r²SCAN optical spectrum in VASP, 4 runs (102 atoms): 390 to 504 s each on 16 vCPUs (AMD EPYC, Intel Xeon)."]}